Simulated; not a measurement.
{"formula": "Bi3AsSe3", "space_group": "P2_1/m", "property": "band gap under pressure", "method": {"name": "r²SCAN+rVV10, from cells of slightly less and more volume with the shape and atoms relaxed, at 0 K", "program": "dft", "known_error": "In our tests of r²SCAN on nine mostly stiff crystals without moments, the gap's dE/d ln V was on average 1.0 eV from the measured one and its dE/dP 7 meV per GPa, though a soft crystal's error per GPa can be many times that."}, "notes": ["The remaining notes are on the crystal's structure and ground state.", "Without spin–orbit coupling, the gap in r²SCAN+rVV10 of a compound of Pb, Bi or Po can be far wider than the real one, as it is in PbTe and Bi₂Te₃.", "With spin–orbit coupling a gap in r²SCAN+rVV10 is usually too narrow, so it needn't be nearer the real one than the gap without."], "caution": "Some of these results are doubtful; see the notes after them.", "values": {"gap_slope_with_pressure_meV_per_GPa": null, "gap_slope_with_log_volume_eV": null, "least_direct_gap_slope_with_log_volume_eV": null, "hydrostatic_bulk_modulus_GPa": 27.9}, "structure": {"cell": {"a": 8.431, "b": 4.177, "c": 11.841, "beta": 93.71}, "sites": [["Bi", "2e", 0.1283, 0.25, 0.3645], ["Bi", "2e", 0.1584, 0.25, 0.881], ["Bi", "2e", 0.6295, 0.25, 0.3508], ["As", "2e", 0.1361, 0.25, 0.6317], ["Se", "2e", 0.0947, 0.25, 0.1315], ["Se", "2e", 0.6019, 0.25, 0.1188], ["Se", "2e", 0.6404, 0.25, 0.6198]], "relaxed_in": "r²SCAN+rVV10", "starting_structure": "a calculated one from the Alexandria database"}, "ground_state": {"method": "r²SCAN+rVV10", "program": "dft", "energy_above_hull_meV_per_atom": 59, "band_gap_eV": 0.57, "band_gap_with_spin_orbit_eV": 0.0, "magnetic_order": "none"}, "notes_on_the_results": {"notes": ["With 2% less and more volume (steps of 0.02 in ln V), and the shape and atoms relaxed, the pressure changes by +0.63 and −0.49 GPa, which is a bulk modulus of 27.9 GPa. Each 1% of volume changes a by 0.56%, b by 0.12% and c by 0.33%, and the angles too.", "The r²SCAN+rVV10 gap changes by −36 meV when squeezed and by +48 meV when stretched. Those make no single slope. The squeezed side alone gives a dE/d ln V of 1.80 eV and the stretched side 2.40, and neither counts as a result.", "The least direct gap changes by −41 meV when squeezed and by +49 meV when stretched. Those make no single slope. The squeezed side alone gives a dE/d ln V of 2.06 eV and the stretched side 2.46, and neither counts as a result.", "Spin–orbit coupling closes the gap in r²SCAN+rVV10, so these values, which leave it out, may be far off."]}, "run_times": {"this_property": ["r²SCAN+rVV10 relaxation in a fixed cell, 9 runs (14 atoms, 100 k-points): from 28 s (5 steps) to 60 s (8 steps) on 16 vCPUs (AMD EPYC), summing to 5.8 min.", "r²SCAN+rVV10 single point with band energies, 3 runs (14 atoms, 60 k-points, bands at 33 k-points): 10 to 12 s each on 16 vCPUs (AMD EPYC), summing to 32 s.", "Together these used 1.7 vCPU-hours."]}}